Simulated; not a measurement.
{"formula": "La3YRh8", "space_group": "R3m", "property": "Bader charges", "method": {"name": "r²SCAN, with Bader's analysis of the density", "program": "our DFT code", "known_error": "In our tests on over 100 crystals, our DFT code's and VASP's mean charges of an element differed by 0.01 e in the median, and by about 0.3 e at most, in perchlorates, where our DFT code's match a calculation with all the electrons."}, "notes": ["A Bader charge is not an oxidation state: in a salt it's usually smaller, and in an alloy it also counts how the atoms share the space.", "Our own script averages the atoms' charges, and gives any maximum of the density on a bond between two like atoms of a non-metal or metalloid to those atoms.", "Electrons between the atoms, as in an electride, count as an atom's unless the density has a maximum there."], "values": {"mean_charges_e": {"La": 1.35, "Y": 1.67, "Rh": -0.72}, "mean_basin_volumes_Å3": {"La": 19.5, "Y": 14.7, "Rh": 18.5}}, "structure": {"cell": {"a": 5.384, "c": 26.407}, "sites": [["La", "3a", 0, 0, 0], ["La", "3a", 0, 0, 0.1247], ["La", "3a", 0, 0, 0.4997], ["Y", "3a", 0, 0, 0.6249], ["Rh", "3a", 0, 0, 0.3121], ["Rh", "3a", 0, 0, 0.8124], ["Rh", "9b", 0.1672, 0.8328, 0.3944], ["Rh", "9b", 0.1665, 0.8335, 0.8969]], "relaxed_in": "r²SCAN", "starting_structure": "a calculated one from the Alexandria database"}, "ground_state": {"method": "r²SCAN", "program": "our DFT code", "energy_above_hull_meV_per_atom": 14, "magnetic_order": "none"}, "run_times": {"this_property": ["Our DFT code, r²SCAN single point with Bader charges (12 atoms, 500 k-points): 70 s on 4 vCPUs (AMD EPYC)."]}}